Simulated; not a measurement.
{"material": "amorphous La₈₃Zr₁₇ oxide", "family": "amorphous high-κ oxides", "design": {"base": "La", "second": "Zr", "second_percent": 17, "third": null, "third_percent": 0, "fourth": null, "fourth_percent": 0, "nitrogen": 0}, "nominal_atomic_percent": {"La": 32.11, "O": 61.32, "Zr": 6.58}, "method": "One cell of this glass, which learned potentials quenched from the melt and DFT then relaxed. One cell's values scatter about the glass's. Springs kept the hot anions from pairing. So fast a quench leaves more disorder than a real glass has, and the composition may really crystallise or unmix. VASP then calculated the cells in r²SCAN+rVV10 at one k-point, without spin. A learned potential proposes how the ions follow a strain or a field, and directions in which it slides are pinned. That can leave one cell's modulus a fifth too high. The moduli are Voigt's averages, an upper bound. Neighbours are counted within 1.32 times the cation's usual distance to its three nearest anions, and their means are over the cations. The mean bond length averages each kind of bond's median. The formation energy is from the elements' crystals and molecules, with no correction. The electrons' responses are plain r²SCAN's. The spectrum is of independent electrons on a finer mesh, with the empty bands raised by HSE06's shift. Tauc's line is fitted where α is 30,000 to 200,000 per cm, and no gap is given where it ends well below the cells' lowest transitions. The index is at 633 nm, from ε∞ in a finite field, with that spectrum's dispersion.", "check_against_measurements": {"summary": "Against measurements on dense films and bulk glasses of oxides and oxynitrides, this method's mean error, and its root-mean-square error in a change, were: density 1% low and 5% (45 cases); Young's modulus 18% low and 21% (29 cases); index 1% high and 3% (34 cases); dielectric constant κ 3% low and 37% (76 cases); Tauc gap 13% low and 23% (31 cases, and 1 with no value). Over amorphous materials of all sorts, they were 1% high and 2% for 50 bond lengths, and 1% high and 13% for 53 coordination numbers. No formation energy or thermal conductivity was compared.", "properties": {"density": {"bar": "met", "least_change_taken_as_resolved": "12%"}, "Young's modulus": {"bar": "missed, with an error in a change of 21% (23% among films), against a bar of 11% and 64% for predicting no change", "least_change_taken_as_resolved": "26%"}, "refractive index": {"bar": "missed, with an error in a change of 4.1% among films, against a bar of 3.5% and 19% for predicting no change", "least_change_taken_as_resolved": "7%"}, "dielectric constant κ": {"bar": "missed, with an error in a change of 37% (45% among films), against a bar of 15% and 90% for predicting no change", "least_change_taken_as_resolved": "57%"}, "Tauc gap": {"bar": "missed, with an error in a change of 23%, against a bar of 9% and 39% for predicting no change", "least_change_taken_as_resolved": "26%"}, "mean bond length": {"bar": "missed, with an error in a change of 2.7% among films, against a bar of 2% and 22% for predicting no change", "least_change_taken_as_resolved": "4%"}, "mean coordination number": {"bar": "missed, with an error in a change of 13% (15% among films), against a bar of 10% and 69% for predicting no change", "least_change_taken_as_resolved": "17%"}}}, "known_limit": "In the comparison with measurements, five of nine films with much La or Zr had a calculated κ of 1.6 to 1.8 times the measured one, though two of LaLuO₃ had a third too little. So a rise in κ that comes from adding either may not be real.", "atoms_in_the_cell": {"La": 32, "O": 62, "Zr": 7}, "density_g_per_cm3": 6.236, "youngs_modulus_gpa": 92.719, "mean_coordination": 6.615, "mean_bond_length_angstrom": 2.426, "formation_energy_ev_per_atom": -3.698, "bulk_modulus_gpa": 96.641, "shear_modulus_gpa": 34.594, "failures": [], "structure_from_the_learned_potential": {"cubic_cell_side_angstrom": 11.766, "positions_angstrom": {"La": [[2.924, 3.358, 7.337], [10.703, 4.421, 7.549], [1.183, 4.694, 10.223], [9.079, 4.893, 3.323], [9.332, 11.227, 7.265], [9.482, 5.737, 11.087], [2.045, 10.777, 8.417], [8.984, 11.492, 3.348], [3.263, 7.535, 7.352], [11.029, 2.651, 1.308], [7.086, 8.307, 1.371], [11.343, 1.457, 9.637], [6.602, 5.671, 6.823], [0.2, 2.0, 4.739], [3.102, 8.378, 3.429], [5.571, 0.194, 2.439], [2.909, 2.84, 2.453], [6.626, 3.558, 0.793], [10.099, 10.252, 10.881], [3.665, 1.682, 10.658], [6.956, 8.677, 9.038], [4.895, 5.94, 10.747], [8.703, 2.426, 5.587], [1.523, 11.288, 1.291], [8.009, 2.779, 9.219], [5.454, 5.629, 3.577], [9.096, 7.995, 5.067], [1.457, 8.053, 10.949], [0.257, 9.948, 5.119], [5.509, 2.389, 5.088], [0.576, 5.841, 4.79], [6.16, 9.66, 5.377]], "O": [[0.01, 9.324, 0.548], [11.683, 6.336, 0.416], [1.055, 3.836, 6.211], [9.917, 2.18, 3.274], [10.536, 9.472, 3.261], [1.681, 2.579, 9.371], [4.757, 7.512, 4.991], [8.404, 10.211, 5.219], [3.344, 8.68, 9.583], [10.406, 0.284, 5.273], [3.412, 9.901, 6.689], [9.445, 8.438, 9.37], [7.087, 10.107, 2.824], [10.502, 3.588, 10.231], [0.916, 1.445, 2.602], [2.978, 9.133, 0.825], [3.462, 1.0, 1.235], [1.922, 10.504, 3.662], [7.255, 1.08, 4.142], [2.651, 5.383, 8.511], [7.898, 9.899, 11.297], [10.476, 9.28, 6.721], [10.482, 6.702, 3.558], [7.219, 1.166, 0.866], [7.016, 10.563, 7.566], [6.003, 5.902, 1.312], [6.908, 1.824, 7.263], [4.566, 3.656, 11.412], [1.41, 0.01, 6.182], [1.106, 7.363, 2.571], [7.327, 4.726, 10.527], [7.454, 7.813, 6.751], [1.03, 8.466, 8.478], [11.338, 0.56, 0.079], [9.981, 1.99, 7.681], [0.453, 4.357, 2.923], [1.699, 7.851, 5.343], [10.739, 6.593, 6.534], [7.545, 6.897, 3.613], [6.058, 1.476, 9.89], [5.665, 8.159, 11.16], [5.511, 10.826, 0.508], [2.603, 6.163, 11.595], [4.672, 4.379, 6.122], [10.321, 4.045, 5.238], [8.399, 4.405, 7.592], [3.749, 0.992, 8.263], [9.076, 4.25, 1.118], [5.241, 3.097, 2.809], [2.621, 11.19, 10.703], [3.203, 1.703, 4.642], [5.114, 0.14, 5.993], [5.54, 10.696, 9.66], [9.263, 7.625, 0.893], [11.322, 11.002, 8.936], [5.436, 6.829, 8.506], [11.198, 6.141, 9.275], [7.248, 4.199, 4.755], [4.454, 10.39, 3.879], [3.115, 5.504, 2.866], [1.464, 3.677, 0.563], [8.754, 0.437, 9.962]], "Zr": [[1.52, 5.563, 1.59], [3.225, 11.455, 5.213], [6.989, 11.712, 11.047], [10.975, 7.955, 1.944], [4.256, 9.723, 11.102], [5.674, 0.337, 8.012], [10.944, 7.862, 8.121]]}}, "structure_relaxed_by_dft": {"cubic_cell_side_angstrom": 11.739, "positions_angstrom": {"La": [[2.955, 3.332, 7.328], [10.682, 4.411, 7.52], [1.216, 4.683, 10.191], [9.011, 4.933, 3.272], [9.299, 11.221, 7.239], [9.437, 5.739, 11.028], [2.029, 10.736, 8.41], [8.974, 11.468, 3.316], [3.291, 7.52, 7.306], [10.981, 2.641, 1.297], [7.04, 8.277, 1.388], [11.312, 1.456, 9.599], [6.619, 5.683, 6.779], [0.216, 2.003, 4.725], [3.085, 8.354, 3.444], [5.559, 0.196, 2.436], [2.884, 2.82, 2.437], [6.58, 3.569, 0.776], [10.072, 10.25, 10.862], [3.644, 1.666, 10.631], [6.96, 8.65, 9.019], [4.839, 5.914, 10.612], [8.689, 2.438, 5.543], [1.514, 11.239, 1.287], [7.987, 2.784, 9.187], [5.402, 5.613, 3.604], [9.101, 7.987, 5.075], [1.459, 8.037, 10.917], [0.229, 9.945, 5.092], [5.499, 2.383, 5.067], [0.58, 5.813, 4.771], [6.166, 9.637, 5.334]], "O": [[0.001, 9.293, 0.525], [11.636, 6.308, 0.432], [1.057, 3.865, 6.245], [9.872, 2.192, 3.258], [10.503, 9.473, 3.195], [1.663, 2.57, 9.332], [4.732, 7.502, 5.049], [8.421, 10.207, 5.215], [3.368, 8.625, 9.566], [10.411, 0.284, 5.229], [3.429, 9.883, 6.696], [9.41, 8.346, 9.389], [7.073, 10.075, 2.838], [10.423, 3.569, 10.165], [0.89, 1.408, 2.601], [2.983, 9.113, 0.845], [3.445, 0.985, 1.223], [1.92, 10.49, 3.679], [7.238, 1.062, 4.132], [2.834, 5.313, 8.605], [7.885, 9.887, 11.296], [10.471, 9.285, 6.739], [10.461, 6.692, 3.55], [7.198, 1.174, 0.859], [6.988, 10.541, 7.555], [6.049, 5.853, 1.384], [6.894, 1.82, 7.238], [4.52, 3.654, 11.357], [1.402, 0.004, 6.19], [1.098, 7.355, 2.549], [7.271, 4.74, 10.456], [7.491, 7.812, 6.765], [1.04, 8.44, 8.475], [11.275, 0.552, 0.082], [9.976, 1.976, 7.628], [0.529, 4.294, 2.938], [1.693, 7.832, 5.34], [10.711, 6.594, 6.525], [7.485, 6.93, 3.706], [6.043, 1.493, 9.865], [5.651, 8.109, 11.144], [5.512, 10.777, 0.523], [2.602, 6.146, 11.592], [4.672, 4.377, 6.099], [10.291, 4.082, 5.188], [8.387, 4.405, 7.548], [3.733, 1.002, 8.221], [9.044, 4.23, 1.078], [5.209, 3.079, 2.798], [2.592, 11.137, 10.685], [3.175, 1.702, 4.648], [5.104, 0.15, 5.966], [5.504, 10.698, 9.653], [9.197, 7.546, 0.929], [11.287, 10.971, 8.936], [5.459, 6.835, 8.447], [11.217, 6.12, 9.262], [7.23, 4.178, 4.711], [4.438, 10.369, 3.869], [3.102, 5.542, 2.883], [1.445, 3.665, 0.546], [8.717, 0.437, 9.918]], "Zr": [[1.525, 5.559, 1.58], [3.209, 11.428, 5.222], [6.966, 11.691, 11.021], [10.934, 7.924, 1.916], [4.257, 9.682, 11.085], [5.663, 0.343, 7.985], [10.918, 7.843, 8.113]]}}, "run_times": ["melt and quench on the learned potential PET-MAD-S 1.6, 6 runs (98 to 101 atoms): 3,706 to 4,490 s each on 4 vCPUs (AMD EPYC, Intel Xeon).", "r²SCAN+rVV10 relaxation in VASP, 6 runs (98 to 101 atoms): 582 to 2,821 s each on 16 vCPUs (AMD EPYC, Intel Xeon).", "r²SCAN response to a field in VASP, 4 runs (98 to 101 atoms): 2,038 to 3,662 s each on 16 vCPUs (AMD EPYC, Intel Xeon).", "r²SCAN+rVV10 force constants in VASP, 4 runs (98 to 101 atoms): 1,342 to 2,448 s each on 16 vCPUs (AMD EPYC, Intel Xeon).", "r²SCAN+rVV10 elastic constants in VASP, 6 runs (98 to 101 atoms): 2,198 to 3,531 s each on 16 vCPUs (AMD EPYC, Intel Xeon).", "HSE06 levels in VASP, 4 runs (98 to 101 atoms): 422 to 554 s each on 16 vCPUs (AMD EPYC, Intel Xeon).", "r²SCAN optical spectrum in VASP, 4 runs (98 to 101 atoms): 998 to 2,032 s each on 16 vCPUs (AMD EPYC, Intel Xeon)."]}